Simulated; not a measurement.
{"formula": "Ca2YW2O8(AsO4)", "space_group": "I4_1/a", "property": "spin–orbit splittings at the band edges", "method": {"name": "r²SCAN with spin–orbit coupling", "program": "dft", "known_error": "In our tests on 11 semiconductors with no atom heavier than tellurium, r²SCAN's split-off energies were typically 5% under the measured ones (in Carrier and Wei, arXiv:cond-mat/0403409), while its gaps are usually too narrow, and its spin splittings have had only one test against measurement (Sakano et al., arXiv:1205.3005)."}, "notes": ["The bands, and so the gap, were made self-consistent with spin–orbit coupling, with no atom moved.", "The crystal has an inversion, which with time reversal keeps every level twofold, so no band's spins are split.", "The remaining notes are on the crystal's structure and ground state.", "In a wide-gap oxide of Ti, V, Nb, Ta, Mo or W, the gap in r²SCAN is typically 0 to 15% below the measured edge of absorption, by our tests."], "structure": {"origin_choice": 2, "cell": {"a": 5.144, "c": 33.953}, "sites": [["Ca", "8e", 0, 0.25, 0.4591], ["Y", "4a", 0, 0.25, 0.125], ["W", "8e", 0, 0.25, 0.2978], ["As", "4b", 0, 0.25, 0.625], ["O", "16f", 0.1345, 0.0089, 0.2665], ["O", "16f", 0.1592, 0.474, 0.071], ["O", "16f", 0.1852, 0.0427, 0.5976]], "relaxed_in": "r²SCAN", "starting_structure": "a measured one from the Crystallography Open Database"}, "values": {"r²SCAN_gap_without_the_coupling_eV": 4.34, "r²SCAN_gap_with_the_coupling_eV": 4.32, "valence_top_at": "Γ", "conduction_bottom_at": "Γ", "valence_spin_splitting_meV": 0, "valence_spin_splitting_coefficient_α_eV_Å": 0, "conduction_spin_splitting_meV": 0, "conduction_spin_splitting_coefficient_α_eV_Å": 0}, "ground_state": {"method": "r²SCAN", "program": "dft", "energy_above_hull_meV_per_atom": 0, "magnetic_order": "none"}, "notes_on_the_results": {"notes": ["Without the coupling, neither edge is a threefold level that lies clear of the other bands, so no split-off energy is given."]}, "run_times": {"this_property": ["r²SCAN+SOC single point with band energies (36 atoms, 25 k-points, with a search for the band edges over many further k-points): 31 s on 16 vCPUs (AMD EPYC)."]}}